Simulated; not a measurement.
{"formula": "NaYbS2", "space_group": "R-3m", "property": "a calculation that gave no result", "of": "relaxed structure and ground state", "method": {"name": "r²SCAN-L", "program": "VASP 6.6.1", "in_general": "The crystal is relaxed with density functional theory in VASP, a plane-wave PAW code, using r²SCAN-L, a meta-GGA functional that takes the density's Laplacian in place of the orbitals' kinetic energy, with spin. DFT starts from a learned potential's guess (PET-MAD or PET-OMat) where that lies near the starting structure, and from the starting structure too where the guess goes far. A few collinear magnetic orders are tried wherever a moment survives, and the relaxation keeps the starting symmetry unless such an order lowers it. All this is at 0 K, for perfectly ordered crystals, without zero-point energy, spin–orbit coupling, a Hubbard U or long-range dispersion forces. VASP gives the energies, forces and stresses, and our own optimiser moves the atoms and the cell, with the stress corrected for the finite cutoff. With moments it converges badly in VASP at these settings. In our tests on 16 small magnets a tenth of its runs failed, and only four crystals had a result after four or more hours on 16 CPUs. Four elements that it doesn't take here converged in it to energies that seem too low by over 0.1 eV per atom, and a compound could do the same."}, "notes": ["Its times may leave out other runs that it had begun."], "structure": {"relaxed_in": null, "starting_structure": "a measured one from the Crystallography Open Database", "before_relaxation": {"space_group": "R-3m", "cell": {"a": 3.901, "c": 19.736}, "sites": [["Na", "3a", 0, 0, 0], ["Yb", "3b", 0, 0, 0.5], ["S", "6c", 0, 0, 0.2428]]}}, "notes_on_the_results": {"notes": ["The electrons did not reach self-consistency."]}, "run_times": {"this_calculation": ["VASP, r²SCAN-L single point, 8 runs (light settings): from 56 s (4 atoms, 256 k-points) to 10 min (4 atoms, 108 k-points, spin-polarised) on 4 vCPUs, summing to 44 min.", "VASP, r²SCAN-L single point, 4 runs (spin-polarised): from 12 min (16 atoms, 64 k-points, light settings) to 88 min (8 atoms, 800 k-points) on 16 vCPUs, summing to 2.4 h.", "The learned potential PET-OMat, finite-difference Hessian to precondition DFT's relaxation, 2 runs (4 atoms): 8 to 10 s each on 4 vCPUs (Intel Xeon).", "VASP, r²SCAN-L relaxation, 2 runs (4 atoms, spin-polarised): 30 min (242 k-points, 6 steps) and 52 min (1,372 k-points, 4 steps) on 16 vCPUs (AMD EPYC).", "VASP, r²SCAN-L single point, with its SCF unconverged, 6 runs (8 atoms, spin-polarised, light settings): from 42 min to 61 min (both of those: 128 k-points) on 16 vCPUs (AMD EPYC), summing to 5.4 h.", "VASP, r²SCAN-L single point, with its SCF unconverged, 2 runs (16 atoms, 400 k-points, spin-polarised): 8.1 to 9.7 h each on 32 vCPUs (AMD EPYC).", "VASP, check of an input that wasn't run, unfinished, 3 runs: 1 to 2 s each on 16 vCPUs (AMD EPYC), summing to 5 s.", "VASP, check of an input that wasn't run, unfinished: 2 s on 32 vCPUs (AMD EPYC).", "Together these used 721 vCPU-hours."]}}